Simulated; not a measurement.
{"formula": "Sc2SiS", "space_group": "Cmcm", "property": "Bader charges", "method": {"name": "r²SCAN, with Bader's analysis of the density", "program": "our DFT code", "known_error": "In our tests on over 100 crystals, our DFT code's and VASP's mean charges of an element differed by 0.01 e in the median, and by about 0.3 e at most, in perchlorates, where our DFT code's match a calculation with all the electrons."}, "notes": ["Sites are numbered by element in the order of the structure's list, and are given only where an element's atoms differ by 0.05 e or more.", "A Bader charge is not an oxidation state: in a salt it's usually smaller, and in an alloy it also counts how the atoms share the space.", "Our own script averages the atoms' charges, and gives any maximum of the density on a bond between two like atoms of a non-metal or metalloid to those atoms.", "Electrons between the atoms, as in an electride, count as an atom's unless the density has a maximum there."], "structure": {"cell": {"a": 3.81, "b": 20.342, "c": 3.697}, "sites": [["Sc", "4c", 0, 0.0663, 0.25], ["Sc", "4c", 0, 0.3228, 0.25], ["Si", "4c", 0, 0.4586, 0.25], ["S", "4c", 0, 0.1918, 0.25]], "relaxed_in": "r²SCAN", "starting_structure": "a calculated one from the Alexandria database"}, "values": {"mean_charges_e": {"Sc": 1.54, "Si": -1.52, "S": -1.56}, "charges_of_unlike_sites_e": {"Sc1": 1.46, "Sc2": 1.63}, "mean_basin_volumes_Å3": {"Sc": 11.2, "Si": 24.0, "S": 25.3}}, "ground_state": {"method": "r²SCAN", "program": "our DFT code", "energy_above_hull_meV_per_atom": 0, "magnetic_order": "none"}, "run_times": {"this_property": ["Our DFT code, r²SCAN single point with Bader charges (8 atoms, 640 k-points): 15 s on 4 vCPUs (Intel Xeon)."]}}